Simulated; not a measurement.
{"formula": "SnSe", "space_group": "Pnma", "property": "the elastic constants, and the bulk, shear and Young's moduli", "method": {"name": "small strains, starting from the crystal as relaxed in rVV10", "program": "VASP 6.6.1", "run_in": "rVV10", "as_run": ["VASP strained the relaxed crystal, in rVV10."], "by_quantity": ["bulk modulus: rVV10, Hill's mean"], "in_general": "The cell is strained slightly along each independent direction, its atoms are relaxed, and the elastic constants are read from the stresses, in the ground state's own method and magnetic order. The moduli are Hill's means for a dense polycrystal at 0 K. They say how a perfect crystal gives at first, and nothing of when it yields or breaks. Our DFT code, VASP or ABINIT gives the forces and stresses, and our own scripts fit the constants to them. Outside our DFT code they also relax the atoms, and they correct VASP's stress for its cutoff."}, "notes": ["VASP strained the relaxed crystal, in rVV10."], "values": {"bulk_modulus_in_GPa": 29, "shear_modulus_in_GPa": 16, "Young's_modulus_in_GPa": 40}, "structure": {"cell": {"a": 11.845, "b": 4.248, "c": 4.593}, "sites": [["Sn", "4c", 0.1202, 0.25, 0.1216], ["Se", "4c", 0.3559, 0.25, 0.0298]], "relaxed_in": "rVV10", "starting_structure": "a calculated one from the Materials Project"}, "notes_on_the_results": {"notes": ["Elastic constants in GPa (atoms relaxed under strains of about 1%, x along a and y in the plane of a and b): C₁₁ = 54.9, C₁₂ = 12.2, C₁₃ = 15.5, C₂₂ = 66.2, C₂₃ = 30.3, C₃₃ = 35.4, C₄₄ = 29.7, C₅₅ = 14.3, C₆₆ = 10.8.", "A polycrystal, by Hill's mean: bulk modulus 29.3 GPa, shear modulus 15.6 GPa, Young's modulus 39.8 GPa, Poisson's ratio 0.27."]}, "run_times": {"this_calculation": ["The learned potential PET-OMat, finite-difference Hessian to precondition DFT's relaxation, 7 runs (8 atoms): 12 to 13 s each on 4 vCPUs (AMD EPYC), summing to 89 s.", "VASP, rVV10 relaxation in a fixed cell for the elastic constants, 7 runs (8 atoms, 240 k-points): from 2.9 min (2 steps) to 7.5 min (4 steps) on 16 vCPUs, summing to 38 min.", "VASP, rVV10 single point for the elastic constants (8 atoms, 240 k-points): 64 s on 16 vCPUs (AMD EPYC).", "Together these used 11 vCPU-hours."]}}